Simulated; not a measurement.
{"formula": "Ta2Mo3", "space_group": "R-3m", "property": "electric field gradients and quadrupole couplings", "method": {"name": "r²SCAN", "program": "dft", "known_error": "In our tests on 74 crystals, 83 quadrupole couplings of various elements lay typically 10% from the measured ones, and within 25% four times in five, though small ones can be far off."}, "notes": ["Spin–orbit coupling is left out, which can move the gradients at and beside Ta. In our tests it moved some heavy elements' by next to nothing, and Bi's in Bi₂Se₃ by over half."], "caution": "Some of these results are doubtful; see the notes after them.", "values": {"sites": null}, "structure": {"cell": {"a": 4.512, "c": 14.009}, "sites": [["Ta", "6c", 0, 0, 0.3964], ["Mo", "3a", 0, 0, 0], ["Mo", "6c", 0, 0, 0.1954]], "relaxed_in": "r²SCAN", "starting_structure": "a calculated one from the Alexandria database"}, "ground_state": {"method": "r²SCAN", "program": "dft", "energy_above_hull_meV_per_atom": 14, "magnetic_order": "none"}, "notes_on_the_results": {"notes": ["The gradients are for atoms at rest. Vzz is the tensor's principal value of largest size, in 10²¹ V/m², and η its asymmetry. C_Q is the size of eQVzz/h, for ⁹⁵Mo, which has spin 5/2 and Q = −22 mb (Stone, IAEA, INDC(NDS)-0833, 2021). A site's number counts its element's sites in the structure's order. None is given as a value, since a gradient at Mo didn't settle.", "The gradient at Mo1 didn't settle, since its Vzz of about −0.09 changes by 0.09 on a coarser mesh of k-points.", "The gradient at Mo2 didn't settle, since its Vzz of about +0.05 changes by 0.06 on a coarser mesh of k-points.", "Vzz at other sites: Ta +1.51.", "At another element's site that isn't called unsure, a coarser mesh of k-points may change the gradient by up to a quarter, or by 0.04 × 10²¹ V/m² where it is small.", "The remaining notes are on the crystal's structure and ground state.", "The crystal lies 14 meV per atom above another structure of this formula, one from Alexandria in space group I4/mmm."]}, "run_times": {"this_property": ["r²SCAN single point with electric field gradients (5 atoms, 5,400 k-points): 7 s on 16 vCPUs (AMD EPYC).", "r²SCAN single point with electric field gradients (5 atoms, 2,560 k-points): 19 s on 4 vCPUs (Intel Xeon).", "Together these used 3.1 vCPU-minutes."]}}